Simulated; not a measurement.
{"formula": "CrFe3Pd6", "space_group": "P2_1/m", "property": "plasma frequency and Fermi velocity", "method": {"name": "r²SCAN", "program": "The DFT code and BoltzTraP2 26.3.1", "known_error": "In our tests on 28 metals, its plasma frequencies missed the measured ones by 13% in the median and were mostly too high, most of all in the magnets Fe and FeSn, at 1.7 and 2.6 times the measured."}, "notes": ["BoltzTraP2 interpolated the bands from 4005 irreducible k-points. The sums over the Fermi surface are at 300 K, without spin–orbit coupling. The plasma frequency is Drude's, unscreened. All electrons are taken to have one mean free path λ, which isn't calculated. Correlations that make electrons heavier are left out.", "These are the figures of the magnetic order that is given, and can change much with that order.", "The remaining notes are on the crystal's structure and ground state.", "r²SCAN puts the magnetic metals Cr, Fe and Co too low in energy beside many of their compounds, so one that has been made can seem unstable, most of all where that element is among its competing phases.", "r²SCAN can give a metal moments that are too large, or that the real one lacks, and can choose the wrong order."], "caution": "The crystal's structure or ground state is in some doubt; see the notes after the results.", "values": {"plasma_frequency_eV": 2.9, "rms_fermi_velocity_1e5_m_per_s": 2.61, "resistivity_times_mean_free_path_1e-16_ohm_m2": 21.9, "lowest_plasma_frequency_eV": 2.52, "highest_plasma_frequency_eV": 3.36, "resistivity_times_mean_free_path_along_best_axis_1e-16_ohm_m2": 18.4, "resistivity_times_mean_free_path_along_worst_axis_1e-16_ohm_m2": 27.1, "spin_polarisation_of_current_percent": 71}, "structure": {"cell": {"a": 7.197, "b": 4.451, "c": 9.507, "beta": 110.41}, "sites": [["Cr", "2e", 0.1105, 0.25, 0.0759], ["Fe", "2e", 0.3201, 0.25, 0.8718], ["Fe", "2e", 0.7064, 0.25, 0.4663], ["Fe", "2e", 0.9006, 0.25, 0.2817], ["Pd", "2e", 0.1045, 0.25, 0.5723], ["Pd", "2e", 0.297, 0.25, 0.37], ["Pd", "2e", 0.5091, 0.25, 0.6703], ["Pd", "2e", 0.5103, 0.25, 0.1697], ["Pd", "2e", 0.7153, 0.25, 0.9807], ["Pd", "2e", 0.925, 0.25, 0.7767]], "relaxed_in": "r²SCAN", "starting_structure": "a calculated one from the Alexandria database"}, "ground_state": {"method": "r²SCAN", "program": "dft", "energy_above_hull_meV_per_atom": 54, "magnetic_order": "ferrimagnetic", "kind_of_order_is_decided_in_this_method": false}, "notes_on_the_results": {"notes": ["The plasma frequency is 3.36 eV along [10−1], 2.76 along b and 2.52 at 16° from [101], with a root mean square of 2.90.", "The resistivity times λ is 18.4 × 10⁻¹⁶ Ω m² at 2° from [10−1], 21.9 along b and 27.1 at 19° from [101], with a harmonic mean of 21.9.", "The mean plasma frequency is 2.68 eV for the majority spin and 1.10 eV for the minority spin, which add in squares. In these sums the two spins have 0.16 and 0.51 states per eV and atom, with root-mean-square velocities of 4.90 and 1.14 × 10⁵ m/s. With one relaxation time, the current's spin polarisation is 71%, in favour of the majority spin.", "The remaining notes are on the crystal's structure and ground state.", "The magnetic order is undecided, since the lowest states are too close to rank with confidence.", "A non-collinear magnetic order, of which none was calculated, is likely to be lower.", "In its magnetic order, a distortion shifts atoms by up to 0.04 Å, which is averaged out in the structure that is given."]}, "run_times": {"this_property": ["r²SCAN single point with band energies, 41 runs (20 atoms, 336 k-points, spin-polarised): from 77 s (bands at 80 k-points) to 9.1 min (bands at 200 k-points) on 16 vCPUs, summing to 3.4 h.", "BoltzTraP2, band interpolation and Boltzmann transport, 4 runs (20 atoms): from 6 s (22 bands, 80 irreducible k-points) to 23 s (23 bands, 1,492 irreducible k-points) on 4 vCPUs (AMD EPYC), summing to 47 s.", "BoltzTraP2, band interpolation and Boltzmann transport (20 atoms, 23 bands, 4,005 irreducible k-points): 44 s on 32 vCPUs (AMD EPYC).", "Together these used 55 vCPU-hours."]}}